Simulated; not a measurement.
{"formula": "Sc6GeSb2Se3", "space_group": "C2/m", "property": "plasma frequency and Fermi velocity", "method": {"name": "r²SCAN", "program": "The DFT code and BoltzTraP2 26.3.1", "known_error": "In our tests on 28 metals, its plasma frequencies missed the measured ones by 13% in the median and were mostly too high, most of all in the magnets Fe and FeSn, at 1.7 and 2.6 times the measured."}, "notes": ["BoltzTraP2 interpolated the bands from 614 irreducible k-points. The sums over the Fermi surface are at 300 K, without spin–orbit coupling. The plasma frequency is Drude's, unscreened. All electrons are taken to have one mean free path λ, which isn't calculated. Correlations that make electrons heavier are left out."], "structure": {"cell": {"a": 17.381, "b": 3.963, "c": 7.984, "beta": 103.39}, "sites": [["Sc", "4i", 0.1585, 0, 0.0717], ["Sc", "4i", 0.1614, 0, 0.5899], ["Sc", "4i", 0.4979, 0, 0.2333], ["Ge", "2a", 0, 0, 0], ["Sb", "4i", 0.3323, 0, 0.6652], ["Se", "2c", 0, 0, 0.5], ["Se", "4i", 0.3322, 0, 0.1649]], "relaxed_in": "r²SCAN", "starting_structure": "a calculated one from the Alexandria database"}, "values": {"plasma_frequency_eV": 3.67, "rms_fermi_velocity_1e5_m_per_s": 5.81, "resistivity_times_mean_free_path_1e-16_ohm_m2": 21.8, "lowest_plasma_frequency_eV": 3.52, "highest_plasma_frequency_eV": 3.86, "resistivity_times_mean_free_path_along_best_axis_1e-16_ohm_m2": 20.2, "resistivity_times_mean_free_path_along_worst_axis_1e-16_ohm_m2": 23.4}, "ground_state": {"method": "r²SCAN", "program": "dft", "energy_above_hull_meV_per_atom": 33, "magnetic_order": "none"}, "notes_on_the_results": {"notes": ["The plasma frequency is 3.86 eV along b, 3.61 at 9° from the normal to the bc plane and 3.52 at 9° from c, with a root mean square of 3.67. On their own k-mesh, these sums have 0.34 states per eV and atom at the Fermi level.", "The resistivity times λ is 20.2 × 10⁻¹⁶ Ω m² along b, 22.1 at 14° from [101] and 23.4 at 27° from [10−1], with a harmonic mean of 21.8."]}, "run_times": {"this_property": ["r²SCAN single point with band energies, 5 runs (12 atoms, 200 k-points): from 12 s (bands at 86 k-points) to 30 s (bands at 614 k-points) on 16 vCPUs (AMD EPYC), summing to 1.9 min.", "BoltzTraP2, band interpolation and Boltzmann transport, 3 runs (12 atoms, 5 bands): from 3 s (614 irreducible k-points) to 4 s (262 irreducible k-points) on 4 vCPUs (AMD EPYC), summing to 11 s.", "Together these used 30 vCPU-minutes."]}}